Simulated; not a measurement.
{"formula": "Ag3Zn4", "space_group": "P6_3/m", "property": "plasma frequency and Fermi velocity", "method": {"name": "r²SCAN", "program": "The DFT code and BoltzTraP2 26.3.1", "known_error": "In our tests on 28 metals, its plasma frequencies missed the measured ones by 13% in the median and were mostly too high, most of all in the magnets Fe and FeSn, at 1.7 and 2.6 times the measured."}, "notes": ["BoltzTraP2 interpolated the bands from 780 irreducible k-points. The sums over the Fermi surface are at 300 K, without spin–orbit coupling. The plasma frequency is Drude's, unscreened. All electrons are taken to have one mean free path λ, which isn't calculated. Correlations that make electrons heavier are left out."], "values": {"plasma_frequency_eV": 7.16, "rms_fermi_velocity_1e5_m_per_s": 11.0, "resistivity_times_mean_free_path_1e-16_ohm_m2": 11.1, "lowest_plasma_frequency_eV": 6.46, "highest_plasma_frequency_eV": 8.38, "resistivity_times_mean_free_path_along_best_axis_1e-16_ohm_m2": 8.46, "resistivity_times_mean_free_path_along_worst_axis_1e-16_ohm_m2": 13.2}, "structure": {"cell": {"a": 7.436, "c": 4.491}, "sites": [["Ag", "6h", 0.461, 0.093, 0.25], ["Zn", "2c", "1/3", "2/3", 0.25], ["Zn", "6h", 0.0456, 0.8129, 0.25]], "relaxed_in": "r²SCAN", "starting_structure": "a calculated one from the Open Quantum Materials Database"}, "ground_state": {"method": "r²SCAN", "program": "dft", "energy_above_hull_meV_per_atom": 18, "magnetic_order": "none"}, "notes_on_the_results": {"notes": ["The plasma frequency is 6.46 eV in the ab plane and 8.38 along c, with a root mean square of 7.16. On their own k-mesh, these sums have 0.25 states per eV and atom at the Fermi level.", "The resistivity times λ is 13.2 × 10⁻¹⁶ Ω m² in the ab plane and 8.46 along c, with a harmonic mean of 11.1."]}, "run_times": {"this_property": ["r²SCAN single point with band energies, 7 runs (14 atoms, 243 k-points): from 10 s (bands at 54 k-points) to 33 s (bands at 780 k-points) on 16 vCPUs (AMD EPYC), summing to 2.6 min.", "BoltzTraP2, band interpolation and Boltzmann transport, 4 runs (14 atoms, 8 bands): from 16 s (286 irreducible k-points) to 23 s (780 irreducible k-points) on 4 vCPUs (AMD EPYC), summing to 77 s.", "Together these used 48 vCPU-minutes."]}}